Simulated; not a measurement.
{"formula": "CaZnVF6", "space_group": "P-31c", "property": "magnetocrystalline anisotropy and orbital moments", "method": {"name": "r²SCAN with spin–orbit coupling, in the projected form, by second variation", "program": "dft", "known_error": "On insulators with first-row d³ or high-spin d⁵ ions in our tests, it missed the measured anisotropy by up to 0.35 meV per magnetic atom. On eight of those in the DFT code, second variation missed by up to 0.13 meV, which was half of that crystal's measured value, and gave the wrong sign for one with a tiny anisotropy. r²SCAN has no unique form for spins that can tilt. On 60 random magnets with small cells, in the DFT code but with older PAW data and coarser k-meshes, the spin–orbit part in its multicollinear form, which we trust less, differed from the projected form's by a median of 21%, and had the other sign for 6. In the projected form, second variation came within 10% of self-consistent runs for 56 of the 58 of those that had both."}, "notes": ["These values belong to the calculated collinear order, which may well not be the real one, and another order would have others.", "The anisotropy is for 0 K, and includes the dipolar energy. We haven't tested the orbital moments against measurements.", "The remaining notes are on the crystal's structure and ground state.", "In our tests on five chlorides and bromides, the gap in r²SCAN with a U was up to 1.5 eV too narrow. We have tested no fluoride, whose gap may be several eV too narrow.", "r²SCAN+U can choose the wrong magnetic order, or give one to a crystal that really has none."], "caution": "Some of these results are doubtful; see the notes after them.", "values": {"anisotropy_constant_MJ_per_m3": 0.031, "anisotropy_energy_meV_per_magnetic_atom": 0.023, "easy_axis": "c", "direction_is_clear_of_the_known_error": false, "spin_magnetisation_T": 0.29, "orbital_moments_μB": {"spins along c": {"V": -0.026}, "spins along [1 −1 0]": {"V": -0.025}}}, "structure": {"cell": {"a": 5.331, "c": 9.693}, "sites": [["Ca", "2b", 0, 0, 0], ["Zn", "2c", "1/3", "2/3", 0.25], ["V", "2d", "2/3", "1/3", 0.25], ["F", "12i", 0.0074, 0.3512, 0.1367]], "relaxed_in": "r²SCAN+U (U = 1 eV on V)", "starting_structure": "a calculated one from the Alexandria database"}, "ground_state": {"method": "r²SCAN+U", "program": "dft", "energy_above_hull_meV_per_atom": 27, "magnetic_order": "ferromagnetic", "kind_of_order_is_decided_in_this_method": false}, "notes_on_the_results": {"notes": ["Spin–orbit coupling is added to the collinear state by second variation. In r²SCAN the spin moments within atomic spheres are V 2.27 μB. This calculation leaves out the U, so its moments and gap differ from the ground state's. Without spin–orbit coupling, and on a rough k-mesh, the gap is about 1.5 eV.", "The easy axis comes out as c. Spins at right angles to it, along [1 −1 0], cost 0.0233 meV per magnetic atom more, so K = 0.0313 MJ/m³. K is less than semilocal functionals usually miss by in an insulator, so which direction is easier isn't settled.", "In meV per magnetic atom, the energy along [1 −1 0] less that along c is made of +0.0261 from spin–orbit coupling in second variation and −0.0028 from the dipolar fields between the atoms (without a sample's shape). Half the change in each element's spin–orbit energy is Ca −0.0001, Zn −0.0002, V +0.0257, F +0.0008. That splits what two elements cause together equally between them, and would add up to the first part if second order were exact.", "Orbital moments are means over a site's atoms, projected on orthogonalised (Löwdin) atomic orbitals, in second variation, and positive where parallel to the atom's spin.", "The anisotropy field 2|K|/M would be 0.269 T and the hardness 0.68, but no field, magnetic hardness or energy product is given as a value, since K's sign isn't settled.", "The dipolar part is summed over the spin density of the run without spin–orbit coupling. It leaves out each atom's field on itself, taking an atom to be all the points that lie nearest to it. With touching spheres as the atoms, it would be +0.0025 meV per magnetic atom, in place of −0.0028.", "In its projected form, r²SCAN sees the spin density only along the direction that is being tested, so a tilt of the spins away from that direction has no exchange field.", "The finest k-mesh has 384 points, with a smearing of 0.05 eV. The directions are compared by their free energies at that smearing. The PAW data and the cutoff, of 627 eV, are the defaults of the DFT code.", "The remaining notes are on the crystal's structure and ground state.", "The magnetic order is undecided, since the lowest states are too close to rank with confidence.", "The gap depends on the order: in r²SCAN+U and on the same k-points, another state, with opposed spins and no net moment, has a gap that is 0.09 eV wider."]}, "run_times": {"this_property": ["r²SCAN single point (18 atoms, 48 k-points, spin-polarised): 14 s on 4 vCPUs (Intel Xeon).", "NumPy and SciPy, dipolar sum over the spin density: 16 s on 4 vCPUs (Intel Xeon).", "r²SCAN single point with force-theorem magnetic anisotropy, continued from the converged state (18 atoms, 48 k-points, 384-point k-mesh for the non-self-consistent bands, spin-polarised): 1.9 min on 4 vCPUs (Intel Xeon).", "Together these used 9.7 vCPU-minutes."]}}